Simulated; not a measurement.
{"formula": "Cu8SnS8", "space_group": "P-4m2", "property": "relaxed structure and formation energy", "method": {"name": "r²SCAN", "program": "dft", "known_error": "On compounds other than oxides and halides in our tests, it missed measured formation enthalpies by 0.06 eV per atom and volumes by 1.6% on average. Its competing phases and elements may have used any of our builds. Put on one zero, their energies agreed within 0.13 meV per atom in nine of ten, but about one magnetic run in fifty ended in another state."}, "notes": ["A learned potential took the relaxation's first steps, and DFT finished it. No distortion of lower symmetry was looked for, except any that an order of spins or orbitals brings, so the crystal may be unstable against one.", "The values with spin–orbit coupling rest on a further run, with no atom moved. All the others leave it out.", "The hull is built from a list of measured and predicted phases of these elements, in the same method. Most of those were relaxed by a learned potential and then loosely by DFT, which in a few left the potential's cell as it was.", "In our tests the cohesive energies of 22 transition metals missed by 0.4 eV per atom on average, and a compound carries its elements' errors in proportion.", "The states at the Fermi level are averaged over about 0.1 eV.", "A label such as Cu1 counts that element's sites, in the structure's order.", "The formation energy is relative to fcc Cu, grey Sn and orthorhombic S₈.", "Our list of phases has no other structure of this formula, so none was compared."], "structure": {"cell": {"a": 7.514, "c": 5.329}, "sites": [["Cu", "1a", 0, 0, 0], ["Cu", "1d", 0, 0, 0.5], ["Cu", "2g", 0, 0.5, 0.4959], ["Cu", "4h", 0.2476, 0.2476, 0], ["Sn", "1c", 0.5, 0.5, 0.5], ["S", "4j", 0.2524, 0, 0.7463], ["S", "4k", 0.2355, 0.5, 0.7638]], "relaxed_in": "r²SCAN", "before_relaxation": {"source": "a guess, made by putting other elements into another crystal's structure, and relaxing or resizing it with learned potentials", "space_group": "P-4m2", "cell": {"a": 7.529, "c": 5.312}, "sites": [["Cu", "1a", 0, 0, 0], ["Cu", "1d", 0, 0, 0.5], ["Cu", "2g", 0, 0.5, 0.4939], ["Cu", "4h", 0.2475, 0.2475, 0], ["Sn", "1c", 0.5, 0.5, 0.5], ["S", "4j", 0.2503, 0, 0.7467], ["S", "4k", 0.235, 0.5, 0.7628]]}}, "values": {"formation_energy_eV_per_atom": -0.349, "energy_above_hull_meV_per_atom": 4, "cohesive_energy_eV_per_atom": 3.76, "band_gap_eV": 0.0, "states_at_fermi_level_per_eV_per_atom": 0.66, "unenhanced_sommerfeld_coefficient_mJ_per_K2_per_mol_of_atoms": 1.55, "density_g_per_cm3": 4.88, "volume_Å3_per_atom": 17.7, "magnetic_order": "none", "formation_energy_with_spin_orbit_eV_per_atom": -0.348, "band_gap_with_spin_orbit_eV": 0.0, "states_at_fermi_level_with_spin_orbit_per_eV_per_atom": 0.65, "dimensions_of_bonding": 3, "is_polar": false, "nearest_neighbours_Å": {"Cu–S": 2.26, "Sn–S": 2.43}, "neighbours": {"Cu1": "4 S at 2.33 Å and 6 Cu (4 at 2.63 and 2 at 2.66 Å) [CuS₄ tetrahedron]", "Cu2": "4 S at 2.31 Å and 2 Cu at 2.66 Å [CuS₄ tetrahedron]", "Cu3": "4 S (2 at 2.26 and 2 at 2.27 Å) [CuS₄ tetrahedron, angles 102 to 111°]", "Cu4": "4 S (2 at 2.28 and 2 at 2.30 Å) and 1 Cu at 2.63 Å [CuS₄ tetrahedron]", "Sn": "4 S at 2.43 Å [SnS₄ tetrahedron]", "S1": "5 Cu at 2.26 to 2.33 Å", "S2": "3 Cu (1 at 2.27 and 2 at 2.28 Å) and 1 Sn at 2.43 Å"}, "shortest_distances_of_other_pairs_Å": {"Cu–Sn": 3.76}, "lowest_mixture_of_other_formulas": [{"formula": "Cu3SnS4", "space_group": "I-42m", "share_of_atoms": 0.471, "formation_energy_eV_per_atom": -0.435, "structure_is_from": "Alexandria"}, {"formula": "Cu3S2", "space_group": "P-42_1m", "share_of_atoms": 0.294, "formation_energy_eV_per_atom": -0.267, "structure_is_by_analogy": true}, {"formula": "CuS", "space_group": "R-3m", "share_of_atoms": 0.235, "formation_energy_eV_per_atom": -0.293, "structure_is_from": "our own calculations"}], "energy_above_that_mixture_meV_per_atom": 4}, "notes_on_the_results": {"notes": ["Through its 4 S, each Cu shares edges with 0 to 6 Cu, and corners with 4 to 12 Cu (Cu–S–Cu 108 to 179°) and 0 to 2 Sn. Through its 4 S, Sn shares corners with 12 Cu.", "The CuS in the mixture lies 8 meV per atom below a measured form, which is in space group P6_3/mmc (COD 9009723).", "The relaxed crystal is itself among the listed phases, one built by analogy with a form of Cu₆Fe₂SnS₈.", "No lower state came from starting with parallel or opposed spins."]}, "run_times": {"relaxation_and_ground_state": ["The learned potential PET-MAD, first guess at the structure, which DFT may not use (17 atoms): 8 s on 4 vCPUs (AMD EPYC).", "r²SCAN single point, 3 runs (17 atoms): from 23 s (175 k-points, light settings) to 45 s (300 k-points) on 4 vCPUs (AMD EPYC), summing to 97 s.", "r²SCAN single point, 8 runs (17 atoms, 175 k-points, spin-polarised, light settings): 13 to 28 s each on 16 vCPUs (AMD EPYC), summing to 2.3 min.", "r²SCAN relaxation (17 atoms, 175 k-points, 5 steps): 13 s on 16 vCPUs (AMD EPYC).", "r²SCAN single point with band energies (17 atoms, 144 k-points, bands at 98 k-points): 25 s on 16 vCPUs (AMD EPYC).", "r²SCAN single point with density of states (17 atoms, 64 k-points, 512-point k-mesh for the density of states): 15 s on 16 vCPUs (AMD EPYC).", "r²SCAN+SOC single point with density of states (17 atoms, 64 k-points, 512-point k-mesh for the density of states): 49 s on 16 vCPUs (AMD EPYC).", "Together these used 71 vCPU-minutes."]}}